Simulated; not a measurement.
{"material": "amorphous Fe₄₆B₃₁Co₁₃Hf₁₀", "nominal_atomic_percent": {"B": 31.0, "Co": 13.0, "Fe": 46.0, "Hf": 10.0}, "how_its_cells_were_made": "The learned potential PET-OMat-S 1.0 cooled 4 melts of about 100 atoms (starting temperature 3300 to 4000 K) at 91 to 110 K/ps, with its pressure corrected to DFT's, to 45% of their starting temperature, and then to 300 K in a few ps. VASP, in r²SCAN at one k-point, with collinear spin from a ferromagnetic start, then relaxed each glass's atoms and volume at 0 K. So fast a quench leaves more disorder than a real glass has, and the composition may really crystallise or unmix.", "cell": "Number 3 of 4. One cell's values scatter about the glass's.", "atoms_in_the_cell": {"B": 31, "Co": 13, "Fe": 46, "Hf": 10}, "structure": {"method": "A learned potential's quench, relaxed in r²SCAN by VASP.", "cubic_cell_side_angstrom": 10.187, "positions_angstrom": {"B": [[1.62, 3.02, 10.08], [2.03, 7.38, 1.47], [4.86, 0.21, 1.96], [4.47, 3.61, 9.11], [6.95, 6.89, 3.54], [8.97, 10.14, 8.21], [9.68, 0.06, 6.64], [0.25, 0.65, 1.79], [3.25, 9.44, 5.58], [4.62, 2.09, 4.42], [1.02, 5.46, 3.79], [6.87, 0.93, 5.91], [2.98, 2.0, 3.68], [0.82, 6.56, 2.46], [6.18, 6.13, 6.67], [2.67, 4.89, 4.24], [4.29, 7.62, 8.6], [0.97, 7.25, 6.42], [0.06, 9.07, 3.97], [9.78, 5.98, 6.55], [3.08, 2.33, 9.44], [3.21, 5.37, 6.88], [9.41, 8.84, 5.55], [4.81, 5.31, 1.56], [8.4, 4.1, 2.41], [8.79, 2.66, 8.84], [7.72, 9.25, 0.74], [3.34, 0.59, 9.21], [8.08, 4.28, 9.02], [4.65, 6.51, 7.27], [1.49, 3.09, 6.33]], "Co": [[6.42, 5.23, 4.83], [7.86, 8.55, 9.04], [1.2, 9.32, 5.9], [8.36, 1.73, 7.07], [5.75, 3.61, 0.91], [0.96, 8.93, 2.12], [6.18, 2.8, 5.72], [9.19, 2.11, 2.88], [6.72, 5.16, 2.42], [4.62, 2.08, 2.4], [4.88, 0.63, 5.88], [0.94, 6.19, 8.18], [3.78, 0.07, 3.73]], "Fe": [[1.49, 5.26, 5.86], [2.89, 7.51, 6.85], [9.92, 3.86, 7.23], [10.02, 1.92, 0.33], [5.0, 4.39, 7.23], [10.17, 4.18, 9.48], [6.14, 8.85, 2.57], [4.95, 6.77, 2.98], [10.01, 8.36, 7.78], [0.13, 1.8, 5.59], [1.11, 0.75, 3.69], [4.51, 4.15, 3.39], [1.41, 3.26, 4.21], [2.85, 5.68, 2.42], [6.2, 0.46, 7.83], [7.8, 0.86, 9.61], [3.77, 9.6, 7.59], [4.16, 5.89, 5.18], [8.54, 0.66, 4.67], [10.08, 7.05, 4.73], [6.22, 0.64, 3.92], [7.95, 6.91, 5.86], [3.41, 5.77, 8.82], [2.56, 1.26, 5.72], [7.76, 9.37, 6.56], [9.9, 9.86, 10.13], [6.16, 8.03, 7.67], [2.31, 3.85, 8.1], [8.78, 9.88, 2.34], [5.02, 1.68, 10.15], [8.93, 6.21, 2.87], [8.05, 8.49, 4.01], [7.95, 3.0, 0.69], [3.48, 3.48, 5.61], [3.64, 8.66, 2.04], [8.64, 6.24, 8.41], [6.81, 2.94, 3.34], [6.52, 2.89, 8.59], [1.7, 5.66, 0.19], [7.51, 4.49, 7.0], [4.18, 2.0, 7.69], [8.41, 5.27, 0.62], [3.94, 6.89, 0.56], [6.84, 0.95, 1.59], [3.42, 3.92, 0.72], [7.13, 7.25, 1.28]], "Hf": [[1.11, 1.26, 8.21], [9.09, 4.25, 4.72], [2.35, 7.71, 4.12], [2.18, 8.53, 9.46], [0.52, 4.04, 1.88], [6.03, 5.75, 9.38], [9.8, 7.37, 0.45], [5.41, 8.24, 5.2], [2.51, 1.0, 1.24], [5.31, 9.19, 10.06]]}}, "density": {"method": "The volume that VASP's r²SCAN gave after the learned potential's quench.", "known_error": "Against 31 measured amorphous metals it was 3% high on average, and its root-mean-square error in a change was 9%.", "g_per_cm3": 8.57}}